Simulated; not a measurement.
{"material": "amorphous Hf₂Pr₂O₇ on GaN", "family": "amorphous insulators on GaN and silicon carbide", "design": {"channel": "GaN", "host": "Pr", "guest": "Hf", "share": 0.5, "nitrogen": 0}, "what": "one periodic stack of amorphous Hf₂Pr₂O₇ and GaN(0001), with two interfaces", "formula": "Ga120Hf18Pr18H18N120O72", "method": "Quenched from the melt with the learned potential PET-MAD, and partly relaxed in r²SCAN (our DFT code) with the channel's inner planes held. The barriers use this stack's line-up, HSE06 edges for the channel, and dielectric-dependent PBE0 edges for the vibrating glass. The channel is two mirrored halves, whose backs are capped with hydrogen and face each other across a gap.", "check_against_measurements": {"summary": "Barriers for holes were compared with 18 photoemission values from three groups, mostly of simple oxides on GaN. A change of insulator within one group's values was 0.63 eV off, against 1.03 eV for predicting no change, but among the metal oxides alone it was hardly better than predicting no change. Barriers for electrons failed the same check (1.6 eV off, no better than no change), and oxynitrides, the interface's own dipole and the other properties are unchecked.", "properties": {"barrier for holes": {"bar": "missed, with an error in a change of 0.63 eV, where 0.5 was allowed and predicting no change gives 1.03", "least_change_taken_as_resolved": "0.65 eV"}}, "failed": {"barrier for electrons": "an error in a change of 1.63 eV, against a bar of 0.50 and 1.60 for predicting no change"}}, "known_limit": "Against 12 measured cases on GaN and SiC, ten of this method's conduction edges were within about 0.8 eV, as often high as low. MgO's was about 3 eV too low, and that of an oxide of Al and Ti 1.5 eV too high. So a change in the barrier for electrons between insulators was no better than predicting none. Where our DFT code holds a lanthanide's 4f shell in the core, it uses pslibrary's PAW files with an added f projector. That projector was set by agreement with VASP, so a repeat in VASP isn't wholly independent.", "caveats": ["The learned potential treated Pr as La. DFT has Pr with its 4f shell in the core, so the edges leave out any 4f levels.", "By our own rule, a cell is partly crystallised if its cations' strongest Bragg peak is over half a perfect crystal's. Glassy ones have 0.15 to 0.4 of it, and some lie between.", "The hybrid's gaps of these glasses can miss those of real films by about 2 eV either way. Silica's is 9.9 eV against a measured 8.9 (Afanas'ev and Stesmans, 2000), and MgO's barriers on GaN are 2.3 eV for holes and 0.1 for electrons, against a measured 1.2 and 2.8 (Supardan and colleagues, 2019)."], "against_photoemission": "This very pair wasn't compared. In the check's HfO₂ on GaN, the barrier for holes is 0.31 eV above the median of 2 series of measurements (whose values span 1.3 eV). This design may miss by another amount.", "quench_ps": 13.8, "partly_crystallised": false, "strongest_bragg_peak_of_the_cations": 0.277, "barriers_ev": {"electrons": 2.38, "holes": -0.063}, "r2scan_gap_at_one_k_point_ev": 1.942, "largest_force_left_ev_angstrom": 0.09, "structure_from_learned_potential": {"lattice_angstrom": [[9.567, 5.524, 0.0], [-9.567, 5.524, 0.0], [0.0, 0.0, 46.02]], "sites_fractional": [["Ga", 0.0007, 0.4992, 0.6008], ["Ga", 0.17, 0.8341, 0.6097], ["Ga", 0.006, 0.001, 0.6092], ["Ga", 0.1719, 0.3362, 0.6104], ["Ga", 0.3457, 0.6699, 0.6096], ["Ga", 0.3374, 0.1645, 0.6088], ["Ga", 0.5017, 0.4978, 0.6097], ["Ga", 0.675, 0.8351, 0.6085], ["Ga", 0.5057, 0.0008, 0.6086], ["Ga", 0.6658, 0.3322, 0.6099], ["Ga", 0.8353, 0.669, 0.6102], ["Ga", 0.8359, 0.1706, 0.6098], ["N", 0.1719, 0.6667, 0.5966], ["N", 0.3365, 0.9976, 0.5956], ["N", 0.1719, 0.1696, 0.5959], ["N", 0.336, 0.5007, 0.5956], ["N", 0.5068, 0.8361, 0.5948], ["N", 0.5017, 0.3312, 0.5949], ["N", 0.6687, 0.6645, 0.5956], ["N", 0.8409, 0.006, 0.5958], ["N", 0.6699, 0.1683, 0.5953], ["N", 0.8337, 0.5005, 0.5957], ["N", 0.0035, 0.8324, 0.5954], ["N", 0.0052, 0.334, 0.5952], ["Ga", 0.1698, 0.6691, 0.5525], ["Ga", 0.3341, 0.0001, 0.5531], ["Ga", 0.1674, 0.167, 0.5533], ["Ga", 0.3337, 0.4998, 0.5534], ["Ga", 0.5012, 0.834, 0.5528], ["Ga", 0.4999, 0.3331, 0.553], ["Ga", 0.6665, 0.6661, 0.5533], ["Ga", 0.8344, 0.0008, 0.5533], ["Ga", 0.667, 0.1669, 0.5531], ["Ga", 0.8308, 0.5001, 0.5523], ["Ga", 0.0002, 0.8332, 0.5532], ["Ga", 0.0008, 0.3309, 0.5522], ["N", 0.0, 0.5, 0.5393], ["N", 0.1667, 0.8333, 0.5393], ["N", 0.0, 0.0, 0.5393], ["N", 0.1667, 0.3333, 0.5393], ["N", 0.3333, 0.6667, 0.5393], ["N", 0.3333, 0.1667, 0.5393], ["N", 0.5, 0.5, 0.5393], ["N", 0.6667, 0.8333, 0.5393], ["N", 0.5, 0.0, 0.5393], ["N", 0.6667, 0.3333, 0.5393], ["N", 0.8333, 0.6667, 0.5393], ["N", 0.8333, 0.1667, 0.5393], ["Ga", 0.0, 0.5, 0.4968], ["Ga", 0.1667, 0.8333, 0.4968], ["Ga", 0.0, 0.0, 0.4968], ["Ga", 0.1667, 0.3333, 0.4968], ["Ga", 0.3333, 0.6667, 0.4968], ["Ga", 0.3333, 0.1667, 0.4968], ["Ga", 0.5, 0.5, 0.4968], ["Ga", 0.6667, 0.8333, 0.4968], ["Ga", 0.5, 0.0, 0.4968], ["Ga", 0.6667, 0.3333, 0.4968], ["Ga", 0.8333, 0.6667, 0.4968], ["Ga", 0.8333, 0.1667, 0.4968], ["N", 0.1667, 0.6667, 0.4829], ["N", 0.3333, 1.0, 0.4829], ["N", 0.1667, 0.1667, 0.4829], ["N", 0.3333, 0.5, 0.4829], ["N", 0.5, 0.8333, 0.4829], ["N", 0.5, 0.3333, 0.4829], ["N", 0.6667, 0.6667, 0.4829], ["N", 0.8333, 1.0, 0.4829], ["N", 0.6667, 0.1667, 0.4829], ["N", 0.8333, 0.5, 0.4829], ["N", 0.0, 0.8333, 0.4829], ["N", 1.0, 0.3333, 0.4829], ["Ga", 0.1667, 0.6667, 0.4404], ["Ga", 0.3333, 1.0, 0.4404], ["Ga", 0.1667, 0.1667, 0.4404], ["Ga", 0.3333, 0.5, 0.4404], ["Ga", 0.5, 0.8333, 0.4404], ["Ga", 0.5, 0.3333, 0.4404], ["Ga", 0.6667, 0.6667, 0.4404], ["Ga", 0.8333, 1.0, 0.4404], ["Ga", 0.6667, 0.1667, 0.4404], ["Ga", 0.8333, 0.5, 0.4404], ["Ga", 0.0, 0.8333, 0.4404], ["Ga", 1.0, 0.3333, 0.4404], ["N", 0.0, 0.5, 0.4265], ["N", 0.1667, 0.8333, 0.4265], ["N", 0.0, 0.0, 0.4265], ["N", 0.1667, 0.3333, 0.4265], ["N", 0.3333, 0.6667, 0.4265], ["N", 0.3333, 0.1667, 0.4265], ["N", 0.5, 0.5, 0.4265], ["N", 0.6667, 0.8333, 0.4265], ["N", 0.5, 0.0, 0.4265], ["N", 0.6667, 0.3333, 0.4265], ["N", 0.8333, 0.6667, 0.4265], ["N", 0.8333, 0.1667, 0.4265], ["Ga", 0.0, 0.5, 0.3839], ["Ga", 0.1667, 0.8333, 0.3839], ["Ga", 0.0, 0.0, 0.3839], ["Ga", 0.1667, 0.3333, 0.3839], ["Ga", 0.3333, 0.6667, 0.3839], ["Ga", 0.3333, 0.1667, 0.3839], ["Ga", 0.5, 0.5, 0.3839], ["Ga", 0.6667, 0.8333, 0.3839], ["Ga", 0.5, 0.0, 0.3839], ["Ga", 0.6667, 0.3333, 0.3839], ["Ga", 0.8333, 0.6667, 0.3839], ["Ga", 0.8333, 0.1667, 0.3839], ["N", 0.1667, 0.6667, 0.37], ["N", 0.3333, 1.0, 0.37], ["N", 0.1667, 0.1667, 0.37], ["N", 0.3333, 0.5, 0.37], ["N", 0.5, 0.8333, 0.37], ["N", 0.5, 0.3333, 0.37], ["N", 0.6667, 0.6667, 0.37], ["N", 0.8333, 1.0, 0.37], ["N", 0.6667, 0.1667, 0.37], ["N", 0.8333, 0.5, 0.37], ["N", 0.0, 0.8333, 0.37], ["N", 1.0, 0.3333, 0.37], ["H", 0.3333, 1.0, 0.3479], ["H", 0.1667, 0.1667, 0.3479], ["H", 0.3333, 0.5, 0.3479], ["H", 0.5, 0.8333, 0.3479], ["H", 0.6667, 0.6667, 0.3479], ["H", 0.6667, 0.1667, 0.3479], ["H", 0.8333, 0.5, 0.3479], ["H", 0.0, 0.8333, 0.3479], ["H", 1.0, 0.3333, 0.3479], ["Ga", 0.9993, 0.4966, 0.996], ["Ga", 0.1634, 0.831, 1.0], ["Ga", 0.9969, 0.9947, 0.0007], ["Ga", 0.1666, 0.3308, 0.0001], ["Ga", 0.33, 0.6672, 0.998], ["Ga", 0.3317, 0.1644, 0.0076], ["Ga", 0.4949, 0.4994, 0.0018], ["Ga", 0.6655, 0.8317, 0.0077], ["Ga", 0.4982, 0.0017, 0.9991], ["Ga", 0.6674, 0.3288, 0.998], ["Ga", 0.8343, 0.663, 0.002], ["Ga", 0.8337, 0.1653, 0.9981], ["N", 0.1646, 0.6648, 0.0128], ["N", 0.3317, 0.9971, 0.0146], ["N", 0.1634, 0.1625, 0.0146], ["N", 0.3295, 0.5016, 0.0143], ["N", 0.4973, 0.833, 0.013], ["N", 0.5008, 0.3327, 0.0135], ["N", 0.6653, 0.6641, 0.0149], ["N", 0.8326, 0.9998, 0.0143], ["N", 0.6669, 0.1641, 0.0134], ["N", 0.8319, 0.4939, 0.0134], ["N", 0.9989, 0.8315, 0.0152], ["N", 0.999, 0.3296, 0.0128], ["Ga", 0.1656, 0.6653, 0.0556], ["Ga", 0.3329, 0.9977, 0.0574], ["Ga", 0.165, 0.1666, 0.0575], ["Ga", 0.3321, 0.5006, 0.0565], ["Ga", 0.4973, 0.8329, 0.0569], ["Ga", 0.5025, 0.3346, 0.0571], ["Ga", 0.6671, 0.6653, 0.0578], ["Ga", 0.835, 0.0024, 0.0573], ["Ga", 0.6673, 0.1668, 0.0558], ["Ga", 0.834, 0.4983, 0.0558], ["Ga", 0.0004, 0.8332, 0.057], ["Ga", 0.9996, 0.3336, 0.0555], ["N", 0.0, 0.5, 0.0703], ["N", 0.1667, 0.8333, 0.0703], ["N", 0.0, 0.0, 0.0703], ["N", 0.1667, 0.3333, 0.0703], ["N", 0.3333, 0.6667, 0.0703], ["N", 0.3333, 0.1667, 0.0703], ["N", 0.5, 0.5, 0.0703], ["N", 0.6667, 0.8333, 0.0703], ["N", 0.5, 0.0, 0.0703], ["N", 0.6667, 0.3333, 0.0703], ["N", 0.8333, 0.6667, 0.0703], ["N", 0.8333, 0.1667, 0.0703], ["Ga", 0.0, 0.5, 0.1129], ["Ga", 0.1667, 0.8333, 0.1129], ["Ga", 0.0, 0.0, 0.1129], ["Ga", 0.1667, 0.3333, 0.1129], ["Ga", 0.3333, 0.6667, 0.1129], ["Ga", 0.3333, 0.1667, 0.1129], ["Ga", 0.5, 0.5, 0.1129], ["Ga", 0.6667, 0.8333, 0.1129], ["Ga", 0.5, 0.0, 0.1129], ["Ga", 0.6667, 0.3333, 0.1129], ["Ga", 0.8333, 0.6667, 0.1129], ["Ga", 0.8333, 0.1667, 0.1129], ["N", 0.1667, 0.6667, 0.1268], ["N", 0.3333, 1.0, 0.1268], ["N", 0.1667, 0.1667, 0.1268], ["N", 0.3333, 0.5, 0.1268], ["N", 0.5, 0.8333, 0.1268], ["N", 0.5, 0.3333, 0.1268], ["N", 0.6667, 0.6667, 0.1268], ["N", 0.8333, 1.0, 0.1268], ["N", 0.6667, 0.1667, 0.1268], ["N", 0.8333, 0.5, 0.1268], ["N", 0.0, 0.8333, 0.1268], ["N", 1.0, 0.3333, 0.1268], ["Ga", 0.1667, 0.6667, 0.1693], ["Ga", 0.3333, 1.0, 0.1693], ["Ga", 0.1667, 0.1667, 0.1693], ["Ga", 0.3333, 0.5, 0.1693], ["Ga", 0.5, 0.8333, 0.1693], ["Ga", 0.5, 0.3333, 0.1693], ["Ga", 0.6667, 0.6667, 0.1693], ["Ga", 0.8333, 1.0, 0.1693], ["Ga", 0.6667, 0.1667, 0.1693], ["Ga", 0.8333, 0.5, 0.1693], ["Ga", 0.0, 0.8333, 0.1693], ["Ga", 1.0, 0.3333, 0.1693], ["N", 0.0, 0.5, 0.1832], ["N", 0.1667, 0.8333, 0.1832], ["N", 0.0, 0.0, 0.1832], ["N", 0.1667, 0.3333, 0.1832], ["N", 0.3333, 0.6667, 0.1832], ["N", 0.3333, 0.1667, 0.1832], ["N", 0.5, 0.5, 0.1832], ["N", 0.6667, 0.8333, 0.1832], ["N", 0.5, 0.0, 0.1832], ["N", 0.6667, 0.3333, 0.1832], ["N", 0.8333, 0.6667, 0.1832], ["N", 0.8333, 0.1667, 0.1832], ["Ga", 0.0, 0.5, 0.2257], ["Ga", 0.1667, 0.8333, 0.2257], ["Ga", 0.0, 0.0, 0.2257], ["Ga", 0.1667, 0.3333, 0.2257], ["Ga", 0.3333, 0.6667, 0.2257], ["Ga", 0.3333, 0.1667, 0.2257], ["Ga", 0.5, 0.5, 0.2257], ["Ga", 0.6667, 0.8333, 0.2257], ["Ga", 0.5, 0.0, 0.2257], ["Ga", 0.6667, 0.3333, 0.2257], ["Ga", 0.8333, 0.6667, 0.2257], ["Ga", 0.8333, 0.1667, 0.2257], ["N", 0.1667, 0.6667, 0.2397], ["N", 0.3333, 1.0, 0.2397], ["N", 0.1667, 0.1667, 0.2397], ["N", 0.3333, 0.5, 0.2397], ["N", 0.5, 0.8333, 0.2397], ["N", 0.5, 0.3333, 0.2397], ["N", 0.6667, 0.6667, 0.2397], ["N", 0.8333, 1.0, 0.2397], ["N", 0.6667, 0.1667, 0.2397], ["N", 0.8333, 0.5, 0.2397], ["N", 0.0, 0.8333, 0.2397], ["N", 1.0, 0.3333, 0.2397], ["H", 0.3333, 1.0, 0.2618], ["H", 0.1667, 0.1667, 0.2618], ["H", 0.3333, 0.5, 0.2618], ["H", 0.5, 0.8333, 0.2618], ["H", 0.6667, 0.6667, 0.2618], ["H", 0.6667, 0.1667, 0.2618], ["H", 0.8333, 0.5, 0.2618], ["H", 0.0, 0.8333, 0.2618], ["H", 1.0, 0.3333, 0.2618], ["O", 0.2542, 0.3216, 0.7835], ["Hf", 0.9911, 0.8278, 0.9382], ["Hf", 0.2125, 0.0542, 0.8668], ["O", 0.6568, 0.3101, 0.9578], ["O", 0.5839, 0.9483, 0.7534], ["O", 0.5142, 0.0066, 0.6496], ["O", 0.9981, 0.8458, 0.7548], ["O", 0.8377, 0.2864, 0.7755], ["Pr", 0.3566, 0.4426, 0.7406], ["Pr", 0.6491, 0.8164, 0.8907], ["O", 0.5332, 0.7411, 0.7083], ["O", 0.8424, 0.0533, 0.8951], ["O", 0.2346, 0.054, 0.821], ["O", 0.0141, 0.6944, 0.9106], ["Pr", 0.9745, 0.4644, 0.9097], ["Pr", 0.0328, 0.151, 0.9239], ["O", 0.1194, 0.7484, 0.8033], ["Hf", 0.6902, 0.2008, 0.6763], ["O", 0.5315, 0.4757, 0.8062], ["O", 0.4857, 0.4655, 0.6485], ["O", 0.5175, 0.3515, 0.7606], ["Hf", 0.3019, 0.9448, 0.7945], ["O", 0.4872, 0.0127, 0.9597], ["O", 0.967, 0.0875, 0.7444], ["Hf", 0.1136, 0.0326, 0.7356], ["O", 0.2929, 0.7141, 0.8841], ["O", 0.9416, 0.0366, 0.8102], ["O", 0.655, 0.3222, 0.8379], ["O", 0.7745, 0.3469, 0.7056], ["O", 0.0026, 0.4836, 0.9572], ["Hf", 0.898, 0.0692, 0.8521], ["O", 0.8428, 0.5418, 0.7761], ["Pr", 0.6874, 0.5071, 0.6874], ["O", 0.7209, 0.5193, 0.8846], ["O", 0.4351, 0.6555, 0.7656], ["O", 0.3863, 0.8781, 0.8257], ["O", 0.8232, 0.1454, 0.9578], ["Hf", 0.6027, 0.4719, 0.8478], ["O", 0.3385, 0.1513, 0.6499], ["O", 0.8061, 0.6149, 0.833], ["O", 0.3378, 0.6726, 0.9572], ["O", 0.5645, 0.9747, 0.9077], ["Hf", 0.6733, 0.5514, 0.7728], ["Hf", 0.6666, 0.1425, 0.9362], ["O", 0.9817, 0.9832, 0.9613], ["Hf", 0.324, 0.306, 0.6704], ["O", 0.9134, 0.8992, 0.7014], ["Hf", 0.9047, 0.7076, 0.8746], ["Pr", 0.873, 0.432, 0.8199], ["O", 0.2866, 0.8458, 0.7562], ["O", 0.1099, 0.8443, 0.8581], ["O", 0.3922, 0.3031, 0.8471], ["Pr", 0.0468, 0.6648, 0.7491], ["Pr", 0.5154, 0.7403, 0.8136], ["O", 0.6844, 0.6168, 0.7323], ["Hf", 0.0041, 0.8275, 0.6744], ["Hf", 0.3492, 0.9983, 0.6773], ["O", 0.3788, 0.0559, 0.8831], ["Pr", 0.0054, 0.2309, 0.7858], ["O", 0.4837, 0.1321, 0.794], ["Hf", 0.2036, 0.714, 0.8465], ["Hf", 0.411, 0.782, 0.738], ["O", 0.1954, 0.3198, 0.9611], ["Pr", 0.6552, 0.5072, 0.9323], ["Pr", 0.32, 0.866, 0.9216], ["O", 0.4574, 0.4008, 0.7018], ["O", 0.6731, 0.9464, 0.847], ["O", 0.7052, 0.0306, 0.6929], ["O", 0.1772, 0.8323, 0.6503], ["O", 0.7398, 0.2665, 0.902], ["O", 0.6681, 0.3341, 0.6494], ["O", 0.6868, 0.8439, 0.6477], ["O", 0.2573, 0.0895, 0.7657], ["O", 0.4873, 0.508, 0.9625], ["Pr", 0.5872, 0.1048, 0.8608], ["O", 0.3593, 0.834, 0.6951], ["O", 0.0043, 0.5683, 0.86], ["Pr", 0.7477, 0.8599, 0.7401], ["O", 0.1716, 0.3339, 0.6511], ["O", 0.5073, 0.1346, 0.7003], ["O", 0.7205, 0.7491, 0.7859], ["O", 0.9174, 0.2494, 0.8367], ["Pr", 0.952, 0.8361, 0.8085], ["Pr", 0.1707, 0.6095, 0.679], ["O", 0.3692, 0.6902, 0.6492], ["O", 0.875, 0.864, 0.8576], ["O", 0.8493, 0.2114, 0.6489], ["O", 0.1607, 0.4072, 0.9086], ["O", 0.0069, 0.6679, 0.6976], ["O", 0.1605, 0.8474, 0.9606], ["O", 0.8141, 0.7592, 0.9111], ["O", 0.1095, 0.1695, 0.868], ["O", 0.0208, 0.9941, 0.6487], ["O", 0.2594, 0.5797, 0.8293], ["Hf", 0.3843, 0.2565, 0.7987], ["O", 0.8355, 0.667, 0.9627], ["Pr", 0.6296, 0.193, 0.7521], ["Pr", 0.2865, 0.4421, 0.8642], ["Pr", 0.9531, 0.1161, 0.6808], ["O", 0.2168, 0.583, 0.7245], ["O", 0.5373, 0.623, 0.8535], ["O", 0.1833, 0.2212, 0.7056], ["O", 0.1835, 0.968, 0.7003], ["Hf", 0.5475, 0.8473, 0.6727], ["Hf", 0.32, 0.4999, 0.9394], ["O", 0.4521, 0.5304, 0.9074], ["O", 0.116, 0.9904, 0.909], ["O", 0.8487, 0.6743, 0.6501]]}, "structure_after_r2scan": {"lattice_angstrom": [[9.567, 5.524, 0.0], [-9.567, 5.524, 0.0], [0.0, 0.0, 46.02]], "sites_fractional": [["Ga", 0.9998, 0.5001, 0.6015], ["Ga", 0.1686, 0.8354, 0.6105], ["Ga", 0.0048, 0.0031, 0.6098], ["Ga", 0.1707, 0.3383, 0.6111], ["Ga", 0.3445, 0.6711, 0.6104], ["Ga", 0.3365, 0.1667, 0.6095], ["Ga", 0.5013, 0.5, 0.6101], ["Ga", 0.6732, 0.8363, 0.6091], ["Ga", 0.5043, 0.0022, 0.6094], ["Ga", 0.6649, 0.3334, 0.6105], ["Ga", 0.8341, 0.6704, 0.6108], ["Ga", 0.8348, 0.1715, 0.6107], ["N", 0.171, 0.6682, 0.5968], ["N", 0.3353, 0.9994, 0.596], ["N", 0.1714, 0.1715, 0.5962], ["N", 0.3353, 0.5026, 0.5957], ["N", 0.5055, 0.8377, 0.5951], ["N", 0.5012, 0.3327, 0.5952], ["N", 0.6684, 0.6666, 0.5957], ["N", 0.8395, 0.007, 0.596], ["N", 0.669, 0.1695, 0.5956], ["N", 0.833, 0.5019, 0.5959], ["N", 0.0026, 0.8341, 0.5958], ["N", 0.0037, 0.3348, 0.5954], ["Ga", 0.1697, 0.6692, 0.553], ["Ga", 0.334, 0.0005, 0.5535], ["Ga", 0.1675, 0.1674, 0.5538], ["Ga", 0.3337, 0.5001, 0.5537], ["Ga", 0.5011, 0.8343, 0.5533], ["Ga", 0.4998, 0.3332, 0.5534], ["Ga", 0.6664, 0.6664, 0.5536], ["Ga", 0.8342, 0.001, 0.5537], ["Ga", 0.6669, 0.167, 0.5536], ["Ga", 0.8306, 0.5002, 0.5528], ["Ga", 0.0001, 0.8335, 0.5537], ["Ga", 0.0006, 0.331, 0.5526], ["N", 0.0, 0.5, 0.5393], ["N", 0.1667, 0.8333, 0.5393], ["N", 0.0, 0.0, 0.5393], ["N", 0.1667, 0.3333, 0.5393], ["N", 0.3333, 0.6667, 0.5393], ["N", 0.3333, 0.1667, 0.5393], ["N", 0.5, 0.5, 0.5393], ["N", 0.6667, 0.8333, 0.5393], ["N", 0.5, 0.0, 0.5393], ["N", 0.6667, 0.3333, 0.5393], ["N", 0.8333, 0.6667, 0.5393], ["N", 0.8333, 0.1667, 0.5393], ["Ga", 0.0, 0.5, 0.4968], ["Ga", 0.1667, 0.8333, 0.4968], ["Ga", 0.0, 0.0, 0.4968], ["Ga", 0.1667, 0.3333, 0.4968], ["Ga", 0.3333, 0.6667, 0.4968], ["Ga", 0.3333, 0.1667, 0.4968], ["Ga", 0.5, 0.5, 0.4968], ["Ga", 0.6667, 0.8333, 0.4968], ["Ga", 0.5, 0.0, 0.4968], ["Ga", 0.6667, 0.3333, 0.4968], ["Ga", 0.8333, 0.6667, 0.4968], ["Ga", 0.8333, 0.1667, 0.4968], ["N", 0.1667, 0.6667, 0.4829], ["N", 0.3333, 1.0, 0.4829], ["N", 0.1667, 0.1667, 0.4829], ["N", 0.3333, 0.5, 0.4829], ["N", 0.5, 0.8333, 0.4829], ["N", 0.5, 0.3333, 0.4829], ["N", 0.6667, 0.6667, 0.4829], ["N", 0.8333, 1.0, 0.4829], ["N", 0.6667, 0.1667, 0.4829], ["N", 0.8333, 0.5, 0.4829], ["N", 0.0, 0.8333, 0.4829], ["N", 1.0, 0.3333, 0.4829], ["Ga", 0.1667, 0.6667, 0.4404], ["Ga", 0.3333, 1.0, 0.4404], ["Ga", 0.1667, 0.1667, 0.4404], ["Ga", 0.3333, 0.5, 0.4404], ["Ga", 0.5, 0.8333, 0.4404], ["Ga", 0.5, 0.3333, 0.4404], ["Ga", 0.6667, 0.6667, 0.4404], ["Ga", 0.8333, 1.0, 0.4404], ["Ga", 0.6667, 0.1667, 0.4404], ["Ga", 0.8333, 0.5, 0.4404], ["Ga", 0.0, 0.8333, 0.4404], ["Ga", 1.0, 0.3333, 0.4404], ["N", 0.0, 0.5, 0.4265], ["N", 0.1667, 0.8333, 0.4265], ["N", 0.0, 0.0, 0.4265], ["N", 0.1667, 0.3333, 0.4265], ["N", 0.3333, 0.6667, 0.4265], ["N", 0.3333, 0.1667, 0.4265], ["N", 0.5, 0.5, 0.4265], ["N", 0.6667, 0.8333, 0.4265], ["N", 0.5, 0.0, 0.4265], ["N", 0.6667, 0.3333, 0.4265], ["N", 0.8333, 0.6667, 0.4265], ["N", 0.8333, 0.1667, 0.4265], ["Ga", 0.0, 0.5, 0.3839], ["Ga", 0.1667, 0.8333, 0.3839], ["Ga", 0.0, 0.0, 0.3839], ["Ga", 0.1667, 0.3333, 0.3839], ["Ga", 0.3333, 0.6667, 0.3839], ["Ga", 0.3333, 0.1667, 0.3839], ["Ga", 0.5, 0.5, 0.3839], ["Ga", 0.6667, 0.8333, 0.3839], ["Ga", 0.5, 0.0, 0.3839], ["Ga", 0.6667, 0.3333, 0.3839], ["Ga", 0.8333, 0.6667, 0.3839], ["Ga", 0.8333, 0.1667, 0.3839], ["N", 0.1667, 0.6667, 0.37], ["N", 0.3333, 1.0, 0.37], ["N", 0.1667, 0.1667, 0.37], ["N", 0.3333, 0.5, 0.37], ["N", 0.5, 0.8333, 0.37], ["N", 0.5, 0.3333, 0.37], ["N", 0.6667, 0.6667, 0.37], ["N", 0.8333, 1.0, 0.37], ["N", 0.6667, 0.1667, 0.37], ["N", 0.8333, 0.5, 0.37], ["N", 0.0, 0.8333, 0.37], ["N", 1.0, 0.3333, 0.37], ["H", 0.3333, 1.0, 0.3479], ["H", 0.1667, 0.1667, 0.3479], ["H", 0.3333, 0.5, 0.3479], ["H", 0.5, 0.8333, 0.3479], ["H", 0.6667, 0.6667, 0.3479], ["H", 0.6667, 0.1667, 0.3479], ["H", 0.8333, 0.5, 0.3479], ["H", 0.0, 0.8333, 0.3479], ["H", 1.0, 0.3333, 0.3479], ["Ga", 0.9973, 0.4971, 0.9956], ["Ga", 0.1615, 0.8312, 0.9992], ["Ga", 0.9952, 0.9954, 0.0002], ["Ga", 0.1644, 0.3306, 0.9997], ["Ga", 0.3279, 0.6671, 0.9976], ["Ga", 0.3309, 0.1648, 0.0067], ["Ga", 0.4926, 0.4997, 0.0014], ["Ga", 0.6646, 0.8324, 0.007], ["Ga", 0.4969, 0.0025, 0.9982], ["Ga", 0.6657, 0.3297, 0.9973], ["Ga", 0.8322, 0.663, 0.0018], ["Ga", 0.832, 0.166, 0.9976], ["N", 0.1632, 0.6657, 0.0128], ["N", 0.3303, 0.9974, 0.0143], ["N", 0.1628, 0.1628, 0.0145], ["N", 0.3273, 0.5013, 0.0144], ["N", 0.4964, 0.8338, 0.0128], ["N", 0.4994, 0.3333, 0.0136], ["N", 0.6633, 0.6646, 0.015], ["N", 0.8311, 0.0006, 0.0143], ["N", 0.6654, 0.1649, 0.0132], ["N", 0.8303, 0.4942, 0.0134], ["N", 0.9973, 0.8319, 0.015], ["N", 0.9975, 0.3298, 0.0128], ["Ga", 0.1652, 0.6654, 0.0551], ["Ga", 0.3327, 0.9978, 0.0568], ["Ga", 0.1649, 0.1667, 0.0571], ["Ga", 0.3316, 0.5006, 0.0562], ["Ga", 0.4971, 0.833, 0.0563], ["Ga", 0.5023, 0.3346, 0.0567], ["Ga", 0.6669, 0.6655, 0.0574], ["Ga", 0.8346, 0.0024, 0.0569], ["Ga", 0.6672, 0.167, 0.0554], ["Ga", 0.8338, 0.4983, 0.0555], ["Ga", 0.0003, 0.8332, 0.0566], ["Ga", 0.9993, 0.3336, 0.0551], ["N", 0.0, 0.5, 0.0703], ["N", 0.1667, 0.8333, 0.0703], ["N", 0.0, 0.0, 0.0703], ["N", 0.1667, 0.3333, 0.0703], ["N", 0.3333, 0.6667, 0.0703], ["N", 0.3333, 0.1667, 0.0703], ["N", 0.5, 0.5, 0.0703], ["N", 0.6667, 0.8333, 0.0703], ["N", 0.5, 0.0, 0.0703], ["N", 0.6667, 0.3333, 0.0703], ["N", 0.8333, 0.6667, 0.0703], ["N", 0.8333, 0.1667, 0.0703], ["Ga", 0.0, 0.5, 0.1129], ["Ga", 0.1667, 0.8333, 0.1129], ["Ga", 0.0, 0.0, 0.1129], ["Ga", 0.1667, 0.3333, 0.1129], ["Ga", 0.3333, 0.6667, 0.1129], ["Ga", 0.3333, 0.1667, 0.1129], ["Ga", 0.5, 0.5, 0.1129], ["Ga", 0.6667, 0.8333, 0.1129], ["Ga", 0.5, 0.0, 0.1129], ["Ga", 0.6667, 0.3333, 0.1129], ["Ga", 0.8333, 0.6667, 0.1129], ["Ga", 0.8333, 0.1667, 0.1129], ["N", 0.1667, 0.6667, 0.1268], ["N", 0.3333, 1.0, 0.1268], ["N", 0.1667, 0.1667, 0.1268], ["N", 0.3333, 0.5, 0.1268], ["N", 0.5, 0.8333, 0.1268], ["N", 0.5, 0.3333, 0.1268], ["N", 0.6667, 0.6667, 0.1268], ["N", 0.8333, 1.0, 0.1268], ["N", 0.6667, 0.1667, 0.1268], ["N", 0.8333, 0.5, 0.1268], ["N", 0.0, 0.8333, 0.1268], ["N", 1.0, 0.3333, 0.1268], ["Ga", 0.1667, 0.6667, 0.1693], ["Ga", 0.3333, 1.0, 0.1693], ["Ga", 0.1667, 0.1667, 0.1693], ["Ga", 0.3333, 0.5, 0.1693], ["Ga", 0.5, 0.8333, 0.1693], ["Ga", 0.5, 0.3333, 0.1693], ["Ga", 0.6667, 0.6667, 0.1693], ["Ga", 0.8333, 1.0, 0.1693], ["Ga", 0.6667, 0.1667, 0.1693], ["Ga", 0.8333, 0.5, 0.1693], ["Ga", 0.0, 0.8333, 0.1693], ["Ga", 1.0, 0.3333, 0.1693], ["N", 0.0, 0.5, 0.1832], ["N", 0.1667, 0.8333, 0.1832], ["N", 0.0, 0.0, 0.1832], ["N", 0.1667, 0.3333, 0.1832], ["N", 0.3333, 0.6667, 0.1832], ["N", 0.3333, 0.1667, 0.1832], ["N", 0.5, 0.5, 0.1832], ["N", 0.6667, 0.8333, 0.1832], ["N", 0.5, 0.0, 0.1832], ["N", 0.6667, 0.3333, 0.1832], ["N", 0.8333, 0.6667, 0.1832], ["N", 0.8333, 0.1667, 0.1832], ["Ga", 0.0, 0.5, 0.2257], ["Ga", 0.1667, 0.8333, 0.2257], ["Ga", 0.0, 0.0, 0.2257], ["Ga", 0.1667, 0.3333, 0.2257], ["Ga", 0.3333, 0.6667, 0.2257], ["Ga", 0.3333, 0.1667, 0.2257], ["Ga", 0.5, 0.5, 0.2257], ["Ga", 0.6667, 0.8333, 0.2257], ["Ga", 0.5, 0.0, 0.2257], ["Ga", 0.6667, 0.3333, 0.2257], ["Ga", 0.8333, 0.6667, 0.2257], ["Ga", 0.8333, 0.1667, 0.2257], ["N", 0.1667, 0.6667, 0.2397], ["N", 0.3333, 1.0, 0.2397], ["N", 0.1667, 0.1667, 0.2397], ["N", 0.3333, 0.5, 0.2397], ["N", 0.5, 0.8333, 0.2397], ["N", 0.5, 0.3333, 0.2397], ["N", 0.6667, 0.6667, 0.2397], ["N", 0.8333, 1.0, 0.2397], ["N", 0.6667, 0.1667, 0.2397], ["N", 0.8333, 0.5, 0.2397], ["N", 0.0, 0.8333, 0.2397], ["N", 1.0, 0.3333, 0.2397], ["H", 0.3333, 1.0, 0.2618], ["H", 0.1667, 0.1667, 0.2618], ["H", 0.3333, 0.5, 0.2618], ["H", 0.5, 0.8333, 0.2618], ["H", 0.6667, 0.6667, 0.2618], ["H", 0.6667, 0.1667, 0.2618], ["H", 0.8333, 0.5, 0.2618], ["H", 0.0, 0.8333, 0.2618], ["H", 1.0, 0.3333, 0.2618], ["O", 0.2455, 0.3219, 0.7814], ["Hf", 0.9819, 0.8289, 0.9378], ["Hf", 0.204, 0.0575, 0.8659], ["O", 0.6494, 0.3119, 0.9576], ["O", 0.5804, 0.953, 0.7538], ["O", 0.511, 0.0101, 0.6501], ["O", 0.9966, 0.8546, 0.7555], ["O", 0.8349, 0.2978, 0.7754], ["Pr", 0.3579, 0.4491, 0.74], ["Pr", 0.6466, 0.8231, 0.8891], ["O", 0.529, 0.7436, 0.7089], ["O", 0.8359, 0.0616, 0.8946], ["O", 0.2261, 0.0565, 0.8204], ["O", 0.0029, 0.6947, 0.9106], ["Pr", 0.973, 0.4693, 0.9082], ["Pr", 0.0295, 0.1522, 0.9224], ["O", 0.1167, 0.7523, 0.804], ["Hf", 0.686, 0.2003, 0.677], ["O", 0.525, 0.4796, 0.8064], ["O", 0.4843, 0.4702, 0.6487], ["O", 0.5144, 0.3557, 0.7609], ["Hf", 0.298, 0.9495, 0.7949], ["O", 0.484, 0.0157, 0.9593], ["O", 0.9601, 0.0922, 0.7427], ["Hf", 0.112, 0.0396, 0.7361], ["O", 0.2781, 0.715, 0.8854], ["O", 0.9398, 0.0403, 0.8103], ["O", 0.6467, 0.3235, 0.8389], ["O", 0.7649, 0.347, 0.7063], ["O", 0.997, 0.483, 0.9572], ["Hf", 0.893, 0.0762, 0.8511], ["O", 0.843, 0.5583, 0.7779], ["Pr", 0.6895, 0.5087, 0.688], ["O", 0.7117, 0.5221, 0.8847], ["O", 0.4337, 0.6593, 0.7659], ["O", 0.3827, 0.8855, 0.827], ["O", 0.8175, 0.1447, 0.9577], ["Hf", 0.594, 0.4734, 0.8479], ["O", 0.3355, 0.1542, 0.6504], ["O", 0.7978, 0.6183, 0.8337], ["O", 0.3347, 0.6715, 0.9573], ["O", 0.5577, 0.9787, 0.9067], ["Hf", 0.6689, 0.5578, 0.7731], ["Hf", 0.6646, 0.145, 0.9349], ["O", 0.9767, 0.9862, 0.9612], ["Hf", 0.3229, 0.3111, 0.6707], ["O", 0.9045, 0.8986, 0.7012], ["Hf", 0.8949, 0.7106, 0.8743], ["Pr", 0.8629, 0.4338, 0.8199], ["O", 0.2821, 0.8474, 0.7569], ["O", 0.1002, 0.8471, 0.8579], ["O", 0.3822, 0.3058, 0.847], ["Pr", 0.0441, 0.6713, 0.75], ["Pr", 0.51, 0.7445, 0.8139], ["O", 0.6801, 0.6192, 0.7324], ["Hf", 0.9986, 0.8306, 0.6751], ["Hf", 0.345, 0.001, 0.6781], ["O", 0.3695, 0.0608, 0.8833], ["Pr", 0.9982, 0.2321, 0.7848], ["O", 0.4796, 0.1361, 0.7948], ["Hf", 0.197, 0.7158, 0.8465], ["Hf", 0.4069, 0.7847, 0.7388], ["O", 0.19, 0.3188, 0.9609], ["Pr", 0.6494, 0.5086, 0.9318], ["Pr", 0.3129, 0.8794, 0.9202], ["O", 0.4574, 0.3966, 0.7018], ["O", 0.669, 0.954, 0.8457], ["O", 0.7032, 0.0323, 0.6936], ["O", 0.173, 0.8333, 0.6509], ["O", 0.7397, 0.2754, 0.9022], ["O", 0.6658, 0.3345, 0.6499], ["O", 0.6802, 0.8439, 0.648], ["O", 0.2589, 0.0938, 0.765], ["O", 0.4815, 0.5084, 0.9626], ["Pr", 0.5744, 0.1023, 0.8594], ["O", 0.3563, 0.8378, 0.6959], ["O", 0.9982, 0.5698, 0.8595], ["Pr", 0.742, 0.8621, 0.7401], ["O", 0.1685, 0.3394, 0.6515], ["O", 0.5035, 0.1321, 0.7013], ["O", 0.7154, 0.7543, 0.7863], ["O", 0.922, 0.259, 0.8352], ["Pr", 0.9455, 0.8348, 0.8086], ["Pr", 0.1674, 0.6189, 0.68], ["O", 0.3652, 0.695, 0.6496], ["O", 0.8679, 0.8696, 0.8582], ["O", 0.8462, 0.2108, 0.6497], ["O", 0.1515, 0.4063, 0.9086], ["O", 0.9957, 0.6698, 0.6986], ["O", 0.1541, 0.85, 0.9603], ["O", 0.8039, 0.7623, 0.9116], ["O", 0.1037, 0.1738, 0.8689], ["O", 0.0171, 0.9979, 0.6492], ["O", 0.2595, 0.5874, 0.8298], ["Hf", 0.3779, 0.2607, 0.7978], ["O", 0.8272, 0.6674, 0.9628], ["Pr", 0.6224, 0.1942, 0.7523], ["Pr", 0.2806, 0.4437, 0.8642], ["Pr", 0.9514, 0.1185, 0.6824], ["O", 0.2121, 0.5862, 0.7258], ["O", 0.5315, 0.6281, 0.854], ["O", 0.1813, 0.2284, 0.7056], ["O", 0.1785, 0.9705, 0.7008], ["Hf", 0.5439, 0.8498, 0.6735], ["Hf", 0.3136, 0.4987, 0.9388], ["O", 0.4427, 0.5213, 0.9071], ["O", 0.1097, 0.9906, 0.9091], ["O", 0.8446, 0.6748, 0.6505]]}, "definitions": "The barrier for holes is the channel's valence edge less the insulator's, and that for electrons is the insulator's conduction edge less the channel's. By our own rule, the glass's valence edge passes over one filled level for every 20 anions, which in oxides usually puts it 0.2 to 0.7 eV under the highest, and with nitrogen can put it further. Its conduction edge passes over up to as many empty levels that are spread over fewer than ten atoms.", "run_times": ["r²SCAN and HSE06 on the channel's crystal in our DFT code (4 atoms): 11 s on 16 vCPUs (Intel Xeon).", "melt, quench and vibrations of the glass with PET-MAD, 6 runs (99 atoms): 1,685 to 2,152 s each on 4 vCPUs (AMD EPYC).", "r²SCAN relaxation of the glass in our DFT code, 6 runs (99 atoms): 180 to 931 s each on 16 vCPUs (AMD EPYC, Intel Xeon).", "levels of the glass in our DFT code, once with HSE06 and twice with dielectric-dependent PBE0, 6 runs (99 atoms): 366 to 1,686 s each on 16 vCPUs (AMD EPYC, Intel Xeon).", "melt and quench of the insulator on the channel with PET-MAD, 10 runs (276 atoms): 1,252 to 3,711 s each on 16 vCPUs (AMD EPYC).", "r²SCAN relaxation of the stack in our DFT code, 10 runs (366 atoms): 561 to 1,647 s each on 16 vCPUs (AMD EPYC, Intel Xeon)."]}